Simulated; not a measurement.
{"material": "amorphous Nb₀.₈Hf₀.₂O₂.₀₆N₀.₂₃ on GaN", "family": "amorphous insulators on GaN and silicon carbide", "design": {"channel": "GaN", "host": "Nb", "guest": "Hf", "share": 0.2, "nitrogen": 0.1}, "what": "one periodic stack of amorphous Nb₀.₈Hf₀.₂O₂.₀₆N₀.₂₃ and GaN(0001), with two interfaces", "formula": "Ga120Hf6Nb24H18N128O69", "method": "Quenched from the melt with the learned potential PET-MAD, and partly relaxed in r²SCAN with the channel's inner planes held. The barriers use this stack's line-up, HSE06 edges for the channel, and dielectric-dependent PBE0 edges for the vibrating glass. The channel is two mirrored halves, whose backs are capped with hydrogen and face each other across a gap.", "check_against_measurements": {"summary": "Barriers for holes were compared with 18 photoemission values from three groups, mostly of simple oxides on GaN. A change of insulator within one group's values was 0.63 eV off, against 1.03 eV for predicting no change, but among the metal oxides alone it was hardly better than predicting no change. Barriers for electrons failed the same check (1.6 eV off, no better than no change), and oxynitrides, the interface's own dipole and the other properties are unchecked.", "properties": {"barrier for holes": {"bar": "missed, with an error in a change of 0.63 eV, where 0.5 was allowed and predicting no change gives 1.03", "least_change_taken_as_resolved": "0.65 eV"}}, "failed": {"barrier for electrons": "an error in a change of 1.63 eV, against a bar of 0.50 and 1.60 for predicting no change"}}, "known_limit": "Against 12 measured cases on GaN and SiC, ten of this method's conduction edges were within about 0.8 eV, as often high as low. MgO's was about 3 eV too low, and that of an oxide of Al and Ti 1.5 eV too high. So a change in the barrier for electrons between insulators was no better than predicting none.", "caveats": ["By our own rule, a cell is partly crystallised if its cations' strongest Bragg peak is over half a perfect crystal's. Glassy ones have 0.15 to 0.4 of it, and some lie between.", "The hybrid's gaps of these glasses can miss those of real films by about 2 eV either way. Silica's is 9.9 eV against a measured 8.9 (Afanas'ev and Stesmans, 2000), and MgO's barriers on GaN are 2.3 eV for holes and 0.1 for electrons, against a measured 1.2 and 2.8 (Supardan and colleagues, 2019)."], "quench_ps": 13.8, "partly_crystallised": false, "strongest_bragg_peak_of_the_cations": 0.45, "barriers_ev": {"electrons": 0.933, "holes": 0.2}, "r2scan_gap_at_one_k_point_ev": 2.384, "largest_force_left_ev_angstrom": 0.116, "structure_from_learned_potential": {"lattice_angstrom": [[9.567, 5.524, 0.0], [-9.567, 5.524, 0.0], [0.0, 0.0, 47.304]], "sites_fractional": [["Ga", 0.9996, 0.5015, 0.5916], ["Ga", 0.1654, 0.8327, 0.592], ["Ga", 0.0024, 0.9991, 0.593], ["Ga", 0.1702, 0.3362, 0.5912], ["Ga", 0.3317, 0.6711, 0.5944], ["Ga", 0.3329, 0.1655, 0.5925], ["Ga", 0.5011, 0.5034, 0.5934], ["Ga", 0.6653, 0.838, 0.5939], ["Ga", 0.5009, 0.001, 0.5932], ["Ga", 0.6693, 0.3341, 0.5918], ["Ga", 0.8363, 0.6712, 0.5936], ["Ga", 0.8364, 0.1679, 0.5927], ["N", 0.1664, 0.6669, 0.5786], ["N", 0.334, 0.0006, 0.5799], ["N", 0.1676, 0.1668, 0.5793], ["N", 0.3377, 0.5068, 0.58], ["N", 0.4977, 0.8342, 0.5796], ["N", 0.5003, 0.3354, 0.5801], ["N", 0.667, 0.67, 0.581], ["N", 0.836, 0.0004, 0.5798], ["N", 0.6689, 0.1681, 0.5794], ["N", 0.833, 0.5028, 0.5792], ["N", 0.9993, 0.8327, 0.5784], ["N", 0.0021, 0.3346, 0.5797], ["Ga", 0.1672, 0.6669, 0.538], ["Ga", 0.3335, 0.9998, 0.5383], ["Ga", 0.1665, 0.1659, 0.538], ["Ga", 0.3346, 0.502, 0.5384], ["Ga", 0.4993, 0.8331, 0.5385], ["Ga", 0.4999, 0.3338, 0.5383], ["Ga", 0.667, 0.6675, 0.5388], ["Ga", 0.8338, 0.9997, 0.5385], ["Ga", 0.6669, 0.1665, 0.5381], ["Ga", 0.8335, 0.5009, 0.538], ["Ga", 0.9997, 0.833, 0.5378], ["Ga", 0.0, 0.3333, 0.538], ["N", 0.0, 0.5, 0.5247], ["N", 0.1667, 0.8333, 0.5247], ["N", 0.0, 0.0, 0.5247], ["N", 0.1667, 0.3333, 0.5247], ["N", 0.3333, 0.6667, 0.5247], ["N", 0.3333, 0.1667, 0.5247], ["N", 0.5, 0.5, 0.5247], ["N", 0.6667, 0.8333, 0.5247], ["N", 0.5, 0.0, 0.5247], ["N", 0.6667, 0.3333, 0.5247], ["N", 0.8333, 0.6667, 0.5247], ["N", 0.8333, 0.1667, 0.5247], ["Ga", 0.0, 0.5, 0.4833], ["Ga", 0.1667, 0.8333, 0.4833], ["Ga", 0.0, 0.0, 0.4833], ["Ga", 0.1667, 0.3333, 0.4833], ["Ga", 0.3333, 0.6667, 0.4833], ["Ga", 0.3333, 0.1667, 0.4833], ["Ga", 0.5, 0.5, 0.4833], ["Ga", 0.6667, 0.8333, 0.4833], ["Ga", 0.5, 0.0, 0.4833], ["Ga", 0.6667, 0.3333, 0.4833], ["Ga", 0.8333, 0.6667, 0.4833], ["Ga", 0.8333, 0.1667, 0.4833], ["N", 0.1667, 0.6667, 0.4698], ["N", 0.3333, 1.0, 0.4698], ["N", 0.1667, 0.1667, 0.4698], ["N", 0.3333, 0.5, 0.4698], ["N", 0.5, 0.8333, 0.4698], ["N", 0.5, 0.3333, 0.4698], ["N", 0.6667, 0.6667, 0.4698], ["N", 0.8333, 1.0, 0.4698], ["N", 0.6667, 0.1667, 0.4698], ["N", 0.8333, 0.5, 0.4698], ["N", 0.0, 0.8333, 0.4698], ["N", 1.0, 0.3333, 0.4698], ["Ga", 0.1667, 0.6667, 0.4284], ["Ga", 0.3333, 1.0, 0.4284], ["Ga", 0.1667, 0.1667, 0.4284], ["Ga", 0.3333, 0.5, 0.4284], ["Ga", 0.5, 0.8333, 0.4284], ["Ga", 0.5, 0.3333, 0.4284], ["Ga", 0.6667, 0.6667, 0.4284], ["Ga", 0.8333, 1.0, 0.4284], ["Ga", 0.6667, 0.1667, 0.4284], ["Ga", 0.8333, 0.5, 0.4284], ["Ga", 0.0, 0.8333, 0.4284], ["Ga", 1.0, 0.3333, 0.4284], ["N", 0.0, 0.5, 0.4149], ["N", 0.1667, 0.8333, 0.4149], ["N", 0.0, 0.0, 0.4149], ["N", 0.1667, 0.3333, 0.4149], ["N", 0.3333, 0.6667, 0.4149], ["N", 0.3333, 0.1667, 0.4149], ["N", 0.5, 0.5, 0.4149], ["N", 0.6667, 0.8333, 0.4149], ["N", 0.5, 0.0, 0.4149], ["N", 0.6667, 0.3333, 0.4149], ["N", 0.8333, 0.6667, 0.4149], ["N", 0.8333, 0.1667, 0.4149], ["Ga", 0.0, 0.5, 0.3735], ["Ga", 0.1667, 0.8333, 0.3735], ["Ga", 0.0, 0.0, 0.3735], ["Ga", 0.1667, 0.3333, 0.3735], ["Ga", 0.3333, 0.6667, 0.3735], ["Ga", 0.3333, 0.1667, 0.3735], ["Ga", 0.5, 0.5, 0.3735], ["Ga", 0.6667, 0.8333, 0.3735], ["Ga", 0.5, 0.0, 0.3735], ["Ga", 0.6667, 0.3333, 0.3735], ["Ga", 0.8333, 0.6667, 0.3735], ["Ga", 0.8333, 0.1667, 0.3735], ["N", 0.1667, 0.6667, 0.36], ["N", 0.3333, 1.0, 0.36], ["N", 0.1667, 0.1667, 0.36], ["N", 0.3333, 0.5, 0.36], ["N", 0.5, 0.8333, 0.36], ["N", 0.5, 0.3333, 0.36], ["N", 0.6667, 0.6667, 0.36], ["N", 0.8333, 1.0, 0.36], ["N", 0.6667, 0.1667, 0.36], ["N", 0.8333, 0.5, 0.36], ["N", 0.0, 0.8333, 0.36], ["N", 1.0, 0.3333, 0.36], ["H", 0.3333, 1.0, 0.3384], ["H", 0.1667, 0.1667, 0.3384], ["H", 0.3333, 0.5, 0.3384], ["H", 0.5, 0.8333, 0.3384], ["H", 0.6667, 0.6667, 0.3384], ["H", 0.6667, 0.1667, 0.3384], ["H", 0.8333, 0.5, 0.3384], ["H", 0.0, 0.8333, 0.3384], ["H", 1.0, 0.3333, 0.3384], ["Ga", 0.0015, 0.5032, 0.0013], ["Ga", 0.1681, 0.8361, 0.0007], ["Ga", 0.0051, 0.0046, 0.999], ["Ga", 0.168, 0.3364, 0.0008], ["Ga", 0.3344, 0.6688, 0.9996], ["Ga", 0.3355, 0.1679, 0.9996], ["Ga", 0.5019, 0.5012, 0.9998], ["Ga", 0.666, 0.8331, 0.0], ["Ga", 0.5001, 0.9998, 0.001], ["Ga", 0.6663, 0.3336, 0.0011], ["Ga", 0.8344, 0.6671, 0.0005], ["Ga", 0.8339, 0.1667, 0.0022], ["N", 0.1687, 0.6698, 0.0141], ["N", 0.3338, 0.0015, 0.0141], ["N", 0.17, 0.171, 0.0133], ["N", 0.3359, 0.5025, 0.0134], ["N", 0.5005, 0.8333, 0.0143], ["N", 0.4994, 0.3347, 0.0138], ["N", 0.6684, 0.6679, 0.0135], ["N", 0.8362, 0.9984, 0.0134], ["N", 0.6668, 0.1678, 0.0143], ["N", 0.8335, 0.4998, 0.014], ["N", 0.0001, 0.8356, 0.0132], ["N", 0.0002, 0.335, 0.014], ["Ga", 0.1676, 0.6675, 0.055], ["Ga", 0.3334, 0.0003, 0.055], ["Ga", 0.1673, 0.1672, 0.0547], ["Ga", 0.3341, 0.5007, 0.0547], ["Ga", 0.5, 0.8331, 0.055], ["Ga", 0.4995, 0.3334, 0.0549], ["Ga", 0.6669, 0.6669, 0.0548], ["Ga", 0.8339, 0.999, 0.0548], ["Ga", 0.6663, 0.1667, 0.0553], ["Ga", 0.8334, 0.4999, 0.0551], ["Ga", 0.0001, 0.8339, 0.0547], ["Ga", 0.0003, 0.3337, 0.0552], ["N", 0.0, 0.5, 0.0684], ["N", 0.1667, 0.8333, 0.0684], ["N", 0.0, 0.0, 0.0684], ["N", 0.1667, 0.3333, 0.0684], ["N", 0.3333, 0.6667, 0.0684], ["N", 0.3333, 0.1667, 0.0684], ["N", 0.5, 0.5, 0.0684], ["N", 0.6667, 0.8333, 0.0684], ["N", 0.5, 0.0, 0.0684], ["N", 0.6667, 0.3333, 0.0684], ["N", 0.8333, 0.6667, 0.0684], ["N", 0.8333, 0.1667, 0.0684], ["Ga", 0.0, 0.5, 0.1098], ["Ga", 0.1667, 0.8333, 0.1098], ["Ga", 0.0, 0.0, 0.1098], ["Ga", 0.1667, 0.3333, 0.1098], ["Ga", 0.3333, 0.6667, 0.1098], ["Ga", 0.3333, 0.1667, 0.1098], ["Ga", 0.5, 0.5, 0.1098], ["Ga", 0.6667, 0.8333, 0.1098], ["Ga", 0.5, 0.0, 0.1098], ["Ga", 0.6667, 0.3333, 0.1098], ["Ga", 0.8333, 0.6667, 0.1098], ["Ga", 0.8333, 0.1667, 0.1098], ["N", 0.1667, 0.6667, 0.1233], ["N", 0.3333, 1.0, 0.1233], ["N", 0.1667, 0.1667, 0.1233], ["N", 0.3333, 0.5, 0.1233], ["N", 0.5, 0.8333, 0.1233], ["N", 0.5, 0.3333, 0.1233], ["N", 0.6667, 0.6667, 0.1233], ["N", 0.8333, 1.0, 0.1233], ["N", 0.6667, 0.1667, 0.1233], ["N", 0.8333, 0.5, 0.1233], ["N", 0.0, 0.8333, 0.1233], ["N", 1.0, 0.3333, 0.1233], ["Ga", 0.1667, 0.6667, 0.1647], ["Ga", 0.3333, 1.0, 0.1647], ["Ga", 0.1667, 0.1667, 0.1647], ["Ga", 0.3333, 0.5, 0.1647], ["Ga", 0.5, 0.8333, 0.1647], ["Ga", 0.5, 0.3333, 0.1647], ["Ga", 0.6667, 0.6667, 0.1647], ["Ga", 0.8333, 1.0, 0.1647], ["Ga", 0.6667, 0.1667, 0.1647], ["Ga", 0.8333, 0.5, 0.1647], ["Ga", 0.0, 0.8333, 0.1647], ["Ga", 1.0, 0.3333, 0.1647], ["N", 0.0, 0.5, 0.1782], ["N", 0.1667, 0.8333, 0.1782], ["N", 0.0, 0.0, 0.1782], ["N", 0.1667, 0.3333, 0.1782], ["N", 0.3333, 0.6667, 0.1782], ["N", 0.3333, 0.1667, 0.1782], ["N", 0.5, 0.5, 0.1782], ["N", 0.6667, 0.8333, 0.1782], ["N", 0.5, 0.0, 0.1782], ["N", 0.6667, 0.3333, 0.1782], ["N", 0.8333, 0.6667, 0.1782], ["N", 0.8333, 0.1667, 0.1782], ["Ga", 0.0, 0.5, 0.2196], ["Ga", 0.1667, 0.8333, 0.2196], ["Ga", 0.0, 0.0, 0.2196], ["Ga", 0.1667, 0.3333, 0.2196], ["Ga", 0.3333, 0.6667, 0.2196], ["Ga", 0.3333, 0.1667, 0.2196], ["Ga", 0.5, 0.5, 0.2196], ["Ga", 0.6667, 0.8333, 0.2196], ["Ga", 0.5, 0.0, 0.2196], ["Ga", 0.6667, 0.3333, 0.2196], ["Ga", 0.8333, 0.6667, 0.2196], ["Ga", 0.8333, 0.1667, 0.2196], ["N", 0.1667, 0.6667, 0.2331], ["N", 0.3333, 1.0, 0.2331], ["N", 0.1667, 0.1667, 0.2331], ["N", 0.3333, 0.5, 0.2331], ["N", 0.5, 0.8333, 0.2331], ["N", 0.5, 0.3333, 0.2331], ["N", 0.6667, 0.6667, 0.2331], ["N", 0.8333, 1.0, 0.2331], ["N", 0.6667, 0.1667, 0.2331], ["N", 0.8333, 0.5, 0.2331], ["N", 0.0, 0.8333, 0.2331], ["N", 1.0, 0.3333, 0.2331], ["H", 0.3333, 1.0, 0.2547], ["H", 0.1667, 0.1667, 0.2547], ["H", 0.3333, 0.5, 0.2547], ["H", 0.5, 0.8333, 0.2547], ["H", 0.6667, 0.6667, 0.2547], ["H", 0.6667, 0.1667, 0.2547], ["H", 0.8333, 0.5, 0.2547], ["H", 0.0, 0.8333, 0.2547], ["H", 1.0, 0.3333, 0.2547], ["O", 0.2672, 0.5458, 0.7763], ["O", 0.5461, 0.3377, 0.9145], ["Nb", 0.0043, 0.8254, 0.6543], ["O", 0.3448, 0.0071, 0.9201], ["Nb", 0.3345, 0.3208, 0.6528], ["O", 0.2557, 0.3069, 0.7841], ["O", 0.8176, 0.1368, 0.964], ["O", 0.8273, 0.7929, 0.7862], ["O", 0.6761, 0.3492, 0.6316], ["O", 0.1303, 0.0222, 0.8427], ["O", 0.1065, 0.4745, 0.8614], ["Nb", 0.3193, 0.6062, 0.8682], ["O", 0.788, 0.3646, 0.8611], ["N", 0.505, 0.8392, 0.916], ["Nb", 0.1681, 0.0231, 0.9333], ["O", 0.6488, 0.8678, 0.6314], ["O", 0.9979, 0.504, 0.6307], ["O", 0.0753, 0.1733, 0.728], ["O", 0.8347, 0.1579, 0.6317], ["Nb", 0.2913, 0.1582, 0.8632], ["O", 0.4531, 0.3038, 0.8492], ["O", 0.9479, 0.2, 0.688], ["Nb", 0.9266, 0.029, 0.7069], ["O", 0.7506, 0.9521, 0.6844], ["O", 0.1386, 0.4965, 0.6813], ["O", 0.629, 0.124, 0.6791], ["Nb", 0.6871, 0.5001, 0.6514], ["O", 0.0095, 0.3869, 0.7375], ["O", 0.5459, 0.1436, 0.8203], ["Nb", 0.1442, 0.4903, 0.9387], ["N", 0.3417, 0.5604, 0.8286], ["Hf", 0.4478, 0.9614, 0.838], ["Nb", 0.6881, 0.0105, 0.9391], ["Nb", 0.4764, 0.127, 0.6621], ["O", 0.6069, 0.9666, 0.8564], ["O", 0.6545, 0.6426, 0.9158], ["Nb", 0.1819, 0.3801, 0.8107], ["O", 0.5127, 0.4934, 0.6359], ["Nb", 0.6794, 0.5082, 0.9338], ["Nb", 0.6968, 0.6112, 0.7812], ["O", 0.3333, 0.0057, 0.6805], ["Nb", 0.0069, 0.6974, 0.9335], ["O", 0.1639, 0.6822, 0.9191], ["O", 0.3459, 0.1547, 0.9605], ["Hf", 0.8506, 0.3131, 0.7675], ["O", 0.5249, 0.5212, 0.9606], ["O", 0.324, 0.7671, 0.8642], ["O", 0.2928, 0.4681, 0.7233], ["Nb", 0.7894, 0.9576, 0.7794], ["Hf", 0.6703, 0.864, 0.8782], ["O", 0.162, 0.8438, 0.9612], ["O", 0.0238, 0.529, 0.9622], ["Nb", 0.9345, 0.3427, 0.8749], ["O", 0.5106, 0.3166, 0.677], ["O", 0.9913, 0.3705, 0.9134], ["O", 0.2226, 0.1537, 0.9019], ["O", 0.3673, 0.821, 0.8058], ["O", 0.6449, 0.83, 0.9607], ["O", 0.7525, 0.5307, 0.6877], ["Nb", 0.0957, 0.3469, 0.7091], ["O", 0.6518, 0.1486, 0.9186], ["O", 0.2998, 0.5312, 0.9102], ["O", 0.8445, 0.5415, 0.915], ["O", 0.0616, 0.7119, 0.6767], ["O", 0.1612, 0.3683, 0.9622], ["O", 0.8243, 0.9371, 0.7396], ["Nb", 0.3611, 0.8419, 0.9365], ["O", 0.2377, 0.2876, 0.6838], ["O", 0.5183, 0.0238, 0.632], ["O", 0.6168, 0.8472, 0.7976], ["O", 0.2164, 0.3415, 0.6288], ["Hf", 0.6431, 0.398, 0.7202], ["O", 0.7227, 0.2968, 0.7358], ["O", 0.0535, 0.0347, 0.9607], ["O", 0.0157, 0.3578, 0.8002], ["Hf", 0.6519, 0.3425, 0.8296], ["O", 0.3475, 0.1723, 0.6329], ["Nb", 0.4161, 0.6859, 0.7968], ["O", 0.7432, 0.5514, 0.7481], ["O", 0.9112, 0.1755, 0.863], ["O", 0.5102, 0.6673, 0.8751], ["N", 0.3316, 0.6704, 0.9592], ["O", 0.1681, 0.2652, 0.8424], ["Nb", 0.6982, 0.0248, 0.6543], ["O", 0.0211, 0.9714, 0.6309], ["O", 0.7875, 0.9853, 0.9106], ["O", 0.6543, 0.5186, 0.8156], ["Nb", 0.3678, 0.4357, 0.7547], ["O", 0.776, 0.3828, 0.7966], ["N", 0.5218, 0.6027, 0.7713], ["Nb", 0.513, 0.175, 0.9356], ["O", 0.8376, 0.6462, 0.9615], ["O", 0.6436, 0.333, 0.9621], ["Hf", 0.49, 0.6539, 0.934], ["O", 0.3554, 0.0351, 0.8644], ["O", 0.3013, 0.6744, 0.6329], ["Nb", 0.9803, 0.0614, 0.8409], ["O", 0.4646, 0.3516, 0.7399], ["N", 0.4994, 0.9958, 0.961], ["O", 0.1448, 0.8114, 0.6306], ["N", 0.8323, 0.6726, 0.6352], ["O", 0.7664, 0.1121, 0.7712], ["N", 0.0323, 0.8541, 0.9153], ["Nb", 0.1385, 0.6216, 0.6545], ["O", 0.9899, 0.9196, 0.6879], ["O", 0.8326, 0.8929, 0.8557], ["N", 0.9436, 0.0653, 0.8039]]}, "structure_after_r2scan": {"lattice_angstrom": [[9.567, 5.524, 0.0], [-9.567, 5.524, 0.0], [0.0, 0.0, 47.304]], "sites_fractional": [["Ga", 0.9989, 0.4992, 0.5916], ["Ga", 0.1641, 0.8298, 0.5922], ["Ga", 0.0017, 0.9959, 0.5933], ["Ga", 0.17, 0.3338, 0.5914], ["Ga", 0.3307, 0.6688, 0.5944], ["Ga", 0.3318, 0.1634, 0.5924], ["Ga", 0.5, 0.5008, 0.5941], ["Ga", 0.6642, 0.836, 0.5938], ["Ga", 0.5, 0.999, 0.5928], ["Ga", 0.6684, 0.3321, 0.5917], ["Ga", 0.8348, 0.6682, 0.5942], ["Ga", 0.8354, 0.1654, 0.5932], ["N", 0.1656, 0.6648, 0.5786], ["N", 0.3325, 0.9982, 0.5797], ["N", 0.1663, 0.1638, 0.5792], ["N", 0.3374, 0.505, 0.58], ["N", 0.4967, 0.8321, 0.5794], ["N", 0.4994, 0.3336, 0.58], ["N", 0.666, 0.6678, 0.5812], ["N", 0.8355, 0.9985, 0.58], ["N", 0.6687, 0.1663, 0.5793], ["N", 0.8325, 0.501, 0.5792], ["N", 0.998, 0.8295, 0.5785], ["N", 0.0015, 0.3321, 0.5797], ["Ga", 0.1671, 0.6667, 0.538], ["Ga", 0.3332, 0.9995, 0.5383], ["Ga", 0.1662, 0.1656, 0.5381], ["Ga", 0.3348, 0.5019, 0.5386], ["Ga", 0.4991, 0.8328, 0.5385], ["Ga", 0.4998, 0.3338, 0.5384], ["Ga", 0.6668, 0.6671, 0.5391], ["Ga", 0.8338, 0.9996, 0.5387], ["Ga", 0.667, 0.1664, 0.5382], ["Ga", 0.8335, 0.501, 0.5381], ["Ga", 0.9995, 0.8325, 0.538], ["Ga", 0.9999, 0.3329, 0.5382], ["N", 0.0, 0.5, 0.5247], ["N", 0.1667, 0.8333, 0.5247], ["N", 0.0, 0.0, 0.5247], ["N", 0.1667, 0.3333, 0.5247], ["N", 0.3333, 0.6667, 0.5247], ["N", 0.3333, 0.1667, 0.5247], ["N", 0.5, 0.5, 0.5247], ["N", 0.6667, 0.8333, 0.5247], ["N", 0.5, 0.0, 0.5247], ["N", 0.6667, 0.3333, 0.5247], ["N", 0.8333, 0.6667, 0.5247], ["N", 0.8333, 0.1667, 0.5247], ["Ga", 0.0, 0.5, 0.4833], ["Ga", 0.1667, 0.8333, 0.4833], ["Ga", 0.0, 0.0, 0.4833], ["Ga", 0.1667, 0.3333, 0.4833], ["Ga", 0.3333, 0.6667, 0.4833], ["Ga", 0.3333, 0.1667, 0.4833], ["Ga", 0.5, 0.5, 0.4833], ["Ga", 0.6667, 0.8333, 0.4833], ["Ga", 0.5, 0.0, 0.4833], ["Ga", 0.6667, 0.3333, 0.4833], ["Ga", 0.8333, 0.6667, 0.4833], ["Ga", 0.8333, 0.1667, 0.4833], ["N", 0.1667, 0.6667, 0.4698], ["N", 0.3333, 1.0, 0.4698], ["N", 0.1667, 0.1667, 0.4698], ["N", 0.3333, 0.5, 0.4698], ["N", 0.5, 0.8333, 0.4698], ["N", 0.5, 0.3333, 0.4698], ["N", 0.6667, 0.6667, 0.4698], ["N", 0.8333, 1.0, 0.4698], ["N", 0.6667, 0.1667, 0.4698], ["N", 0.8333, 0.5, 0.4698], ["N", 0.0, 0.8333, 0.4698], ["N", 1.0, 0.3333, 0.4698], ["Ga", 0.1667, 0.6667, 0.4284], ["Ga", 0.3333, 1.0, 0.4284], ["Ga", 0.1667, 0.1667, 0.4284], ["Ga", 0.3333, 0.5, 0.4284], ["Ga", 0.5, 0.8333, 0.4284], ["Ga", 0.5, 0.3333, 0.4284], ["Ga", 0.6667, 0.6667, 0.4284], ["Ga", 0.8333, 1.0, 0.4284], ["Ga", 0.6667, 0.1667, 0.4284], ["Ga", 0.8333, 0.5, 0.4284], ["Ga", 0.0, 0.8333, 0.4284], ["Ga", 1.0, 0.3333, 0.4284], ["N", 0.0, 0.5, 0.4149], ["N", 0.1667, 0.8333, 0.4149], ["N", 0.0, 0.0, 0.4149], ["N", 0.1667, 0.3333, 0.4149], ["N", 0.3333, 0.6667, 0.4149], ["N", 0.3333, 0.1667, 0.4149], ["N", 0.5, 0.5, 0.4149], ["N", 0.6667, 0.8333, 0.4149], ["N", 0.5, 0.0, 0.4149], ["N", 0.6667, 0.3333, 0.4149], ["N", 0.8333, 0.6667, 0.4149], ["N", 0.8333, 0.1667, 0.4149], ["Ga", 0.0, 0.5, 0.3735], ["Ga", 0.1667, 0.8333, 0.3735], ["Ga", 0.0, 0.0, 0.3735], ["Ga", 0.1667, 0.3333, 0.3735], ["Ga", 0.3333, 0.6667, 0.3735], ["Ga", 0.3333, 0.1667, 0.3735], ["Ga", 0.5, 0.5, 0.3735], ["Ga", 0.6667, 0.8333, 0.3735], ["Ga", 0.5, 0.0, 0.3735], ["Ga", 0.6667, 0.3333, 0.3735], ["Ga", 0.8333, 0.6667, 0.3735], ["Ga", 0.8333, 0.1667, 0.3735], ["N", 0.1667, 0.6667, 0.36], ["N", 0.3333, 1.0, 0.36], ["N", 0.1667, 0.1667, 0.36], ["N", 0.3333, 0.5, 0.36], ["N", 0.5, 0.8333, 0.36], ["N", 0.5, 0.3333, 0.36], ["N", 0.6667, 0.6667, 0.36], ["N", 0.8333, 1.0, 0.36], ["N", 0.6667, 0.1667, 0.36], ["N", 0.8333, 0.5, 0.36], ["N", 0.0, 0.8333, 0.36], ["N", 1.0, 0.3333, 0.36], ["H", 0.3333, 1.0, 0.3384], ["H", 0.1667, 0.1667, 0.3384], ["H", 0.3333, 0.5, 0.3384], ["H", 0.5, 0.8333, 0.3384], ["H", 0.6667, 0.6667, 0.3384], ["H", 0.6667, 0.1667, 0.3384], ["H", 0.8333, 0.5, 0.3384], ["H", 0.0, 0.8333, 0.3384], ["H", 1.0, 0.3333, 0.3384], ["Ga", 0.0005, 0.5025, 0.0012], ["Ga", 0.1671, 0.8354, 0.0005], ["Ga", 0.0041, 0.0037, 0.9989], ["Ga", 0.1668, 0.3357, 0.0008], ["Ga", 0.3342, 0.6678, 0.9989], ["Ga", 0.3347, 0.1672, 0.9994], ["Ga", 0.5005, 0.5006, 0.9991], ["Ga", 0.6649, 0.8322, 0.9995], ["Ga", 0.499, 0.9989, 0.0008], ["Ga", 0.6654, 0.3329, 0.0008], ["Ga", 0.8337, 0.6665, 0.0005], ["Ga", 0.8329, 0.1661, 0.0017], ["N", 0.1684, 0.6693, 0.0138], ["N", 0.3327, 0.001, 0.014], ["N", 0.1693, 0.1703, 0.0132], ["N", 0.3352, 0.5016, 0.0132], ["N", 0.4999, 0.8324, 0.0141], ["N", 0.4989, 0.3346, 0.0135], ["N", 0.6673, 0.6671, 0.0131], ["N", 0.8352, 0.998, 0.0131], ["N", 0.6661, 0.1674, 0.0141], ["N", 0.8326, 0.4992, 0.0139], ["N", 0.9995, 0.8349, 0.0132], ["N", 0.9992, 0.3344, 0.0139], ["Ga", 0.1678, 0.6676, 0.0548], ["Ga", 0.3333, 0.0003, 0.0549], ["Ga", 0.1673, 0.1672, 0.0546], ["Ga", 0.3341, 0.5008, 0.0545], ["Ga", 0.4998, 0.8329, 0.0548], ["Ga", 0.4994, 0.3336, 0.0546], ["Ga", 0.6665, 0.6668, 0.0545], ["Ga", 0.8336, 0.9989, 0.0545], ["Ga", 0.6662, 0.1667, 0.0551], ["Ga", 0.8331, 0.4998, 0.055], ["Ga", 1.0, 0.8338, 0.0546], ["Ga", 0.0, 0.3336, 0.0551], ["N", 0.0, 0.5, 0.0684], ["N", 0.1667, 0.8333, 0.0684], ["N", 0.0, 0.0, 0.0684], ["N", 0.1667, 0.3333, 0.0684], ["N", 0.3333, 0.6667, 0.0684], ["N", 0.3333, 0.1667, 0.0684], ["N", 0.5, 0.5, 0.0684], ["N", 0.6667, 0.8333, 0.0684], ["N", 0.5, 0.0, 0.0684], ["N", 0.6667, 0.3333, 0.0684], ["N", 0.8333, 0.6667, 0.0684], ["N", 0.8333, 0.1667, 0.0684], ["Ga", 0.0, 0.5, 0.1098], ["Ga", 0.1667, 0.8333, 0.1098], ["Ga", 0.0, 0.0, 0.1098], ["Ga", 0.1667, 0.3333, 0.1098], ["Ga", 0.3333, 0.6667, 0.1098], ["Ga", 0.3333, 0.1667, 0.1098], ["Ga", 0.5, 0.5, 0.1098], ["Ga", 0.6667, 0.8333, 0.1098], ["Ga", 0.5, 0.0, 0.1098], ["Ga", 0.6667, 0.3333, 0.1098], ["Ga", 0.8333, 0.6667, 0.1098], ["Ga", 0.8333, 0.1667, 0.1098], ["N", 0.1667, 0.6667, 0.1233], ["N", 0.3333, 1.0, 0.1233], ["N", 0.1667, 0.1667, 0.1233], ["N", 0.3333, 0.5, 0.1233], ["N", 0.5, 0.8333, 0.1233], ["N", 0.5, 0.3333, 0.1233], ["N", 0.6667, 0.6667, 0.1233], ["N", 0.8333, 1.0, 0.1233], ["N", 0.6667, 0.1667, 0.1233], ["N", 0.8333, 0.5, 0.1233], ["N", 0.0, 0.8333, 0.1233], ["N", 1.0, 0.3333, 0.1233], ["Ga", 0.1667, 0.6667, 0.1647], ["Ga", 0.3333, 1.0, 0.1647], ["Ga", 0.1667, 0.1667, 0.1647], ["Ga", 0.3333, 0.5, 0.1647], ["Ga", 0.5, 0.8333, 0.1647], ["Ga", 0.5, 0.3333, 0.1647], ["Ga", 0.6667, 0.6667, 0.1647], ["Ga", 0.8333, 1.0, 0.1647], ["Ga", 0.6667, 0.1667, 0.1647], ["Ga", 0.8333, 0.5, 0.1647], ["Ga", 0.0, 0.8333, 0.1647], ["Ga", 1.0, 0.3333, 0.1647], ["N", 0.0, 0.5, 0.1782], ["N", 0.1667, 0.8333, 0.1782], ["N", 0.0, 0.0, 0.1782], ["N", 0.1667, 0.3333, 0.1782], ["N", 0.3333, 0.6667, 0.1782], ["N", 0.3333, 0.1667, 0.1782], ["N", 0.5, 0.5, 0.1782], ["N", 0.6667, 0.8333, 0.1782], ["N", 0.5, 0.0, 0.1782], ["N", 0.6667, 0.3333, 0.1782], ["N", 0.8333, 0.6667, 0.1782], ["N", 0.8333, 0.1667, 0.1782], ["Ga", 0.0, 0.5, 0.2196], ["Ga", 0.1667, 0.8333, 0.2196], ["Ga", 0.0, 0.0, 0.2196], ["Ga", 0.1667, 0.3333, 0.2196], ["Ga", 0.3333, 0.6667, 0.2196], ["Ga", 0.3333, 0.1667, 0.2196], ["Ga", 0.5, 0.5, 0.2196], ["Ga", 0.6667, 0.8333, 0.2196], ["Ga", 0.5, 0.0, 0.2196], ["Ga", 0.6667, 0.3333, 0.2196], ["Ga", 0.8333, 0.6667, 0.2196], ["Ga", 0.8333, 0.1667, 0.2196], ["N", 0.1667, 0.6667, 0.2331], ["N", 0.3333, 1.0, 0.2331], ["N", 0.1667, 0.1667, 0.2331], ["N", 0.3333, 0.5, 0.2331], ["N", 0.5, 0.8333, 0.2331], ["N", 0.5, 0.3333, 0.2331], ["N", 0.6667, 0.6667, 0.2331], ["N", 0.8333, 1.0, 0.2331], ["N", 0.6667, 0.1667, 0.2331], ["N", 0.8333, 0.5, 0.2331], ["N", 0.0, 0.8333, 0.2331], ["N", 1.0, 0.3333, 0.2331], ["H", 0.3333, 1.0, 0.2547], ["H", 0.1667, 0.1667, 0.2547], ["H", 0.3333, 0.5, 0.2547], ["H", 0.5, 0.8333, 0.2547], ["H", 0.6667, 0.6667, 0.2547], ["H", 0.6667, 0.1667, 0.2547], ["H", 0.8333, 0.5, 0.2547], ["H", 0.0, 0.8333, 0.2547], ["H", 1.0, 0.3333, 0.2547], ["O", 0.2619, 0.5194, 0.7777], ["O", 0.5432, 0.3369, 0.9147], ["Nb", 0.0027, 0.8181, 0.6547], ["O", 0.3434, 0.0028, 0.92], ["Nb", 0.3322, 0.3126, 0.6532], ["O", 0.2483, 0.2824, 0.7842], ["O", 0.815, 0.1369, 0.9635], ["O", 0.8239, 0.7691, 0.7831], ["O", 0.6752, 0.3448, 0.6312], ["O", 0.117, 0.9963, 0.8447], ["O", 0.1019, 0.4545, 0.8597], ["Nb", 0.3105, 0.5894, 0.8677], ["O", 0.7839, 0.3463, 0.8599], ["N", 0.497, 0.8342, 0.9155], ["Nb", 0.165, 0.0154, 0.9337], ["O", 0.6448, 0.8632, 0.6313], ["O", 0.9959, 0.4972, 0.6305], ["O", 0.0687, 0.1639, 0.7277], ["O", 0.8311, 0.1529, 0.632], ["Nb", 0.284, 0.1444, 0.8631], ["O", 0.4503, 0.2873, 0.8499], ["O", 0.9365, 0.189, 0.6886], ["Nb", 0.9201, 0.0177, 0.7072], ["O", 0.7465, 0.9414, 0.6838], ["O", 0.132, 0.4871, 0.681], ["O", 0.6169, 0.1098, 0.6792], ["Nb", 0.6837, 0.4911, 0.652], ["O", 0.997, 0.373, 0.7378], ["O", 0.5323, 0.1268, 0.8185], ["Nb", 0.1372, 0.4838, 0.9387], ["N", 0.3439, 0.5422, 0.8294], ["Hf", 0.4376, 0.9451, 0.8364], ["Nb", 0.6828, 0.0058, 0.9398], ["Nb", 0.4634, 0.1111, 0.6616], ["O", 0.5975, 0.9539, 0.855], ["O", 0.6595, 0.6453, 0.9164], ["Nb", 0.1782, 0.3598, 0.8106], ["O", 0.5116, 0.4866, 0.6359], ["Nb", 0.6777, 0.5064, 0.934], ["Nb", 0.6898, 0.5878, 0.7801], ["O", 0.3171, 0.9865, 0.6788], ["Nb", 0.0036, 0.6927, 0.9334], ["O", 0.1605, 0.6762, 0.9191], ["O", 0.344, 0.1521, 0.9604], ["Hf", 0.8395, 0.2871, 0.7683], ["O", 0.5187, 0.5177, 0.9597], ["O", 0.3128, 0.7476, 0.8622], ["O", 0.2812, 0.4496, 0.7237], ["Nb", 0.7855, 0.9345, 0.7802], ["Hf", 0.6615, 0.857, 0.8785], ["O", 0.1612, 0.8411, 0.9609], ["O", 0.0191, 0.5255, 0.9622], ["Nb", 0.9299, 0.3264, 0.8744], ["O", 0.4976, 0.2996, 0.6764], ["O", 0.987, 0.3646, 0.9127], ["O", 0.2228, 0.1449, 0.9017], ["O", 0.3678, 0.8024, 0.804], ["O", 0.6435, 0.8302, 0.9603], ["O", 0.7426, 0.5062, 0.6883], ["Nb", 0.0851, 0.3371, 0.7092], ["O", 0.6438, 0.1426, 0.9181], ["O", 0.2872, 0.5174, 0.9102], ["O", 0.842, 0.5384, 0.915], ["O", 0.0559, 0.7019, 0.6766], ["O", 0.1548, 0.3626, 0.9622], ["O", 0.8188, 0.9245, 0.7394], ["Nb", 0.3573, 0.8369, 0.9366], ["O", 0.2256, 0.2754, 0.6828], ["O", 0.5137, 0.0182, 0.6314], ["O", 0.6159, 0.816, 0.7994], ["O", 0.2182, 0.3355, 0.6284], ["Hf", 0.6321, 0.3688, 0.7208], ["O", 0.7059, 0.2633, 0.7368], ["O", 0.0493, 0.0281, 0.9606], ["O", 0.0095, 0.3311, 0.7998], ["Hf", 0.6432, 0.3239, 0.8295], ["O", 0.3427, 0.1636, 0.6323], ["Nb", 0.4154, 0.6657, 0.7972], ["O", 0.7349, 0.5211, 0.7478], ["O", 0.9094, 0.1606, 0.8624], ["O", 0.5002, 0.6557, 0.8795], ["N", 0.3292, 0.6635, 0.9585], ["O", 0.1682, 0.2429, 0.8423], ["Nb", 0.6945, 0.0188, 0.6547], ["O", 0.0172, 0.9624, 0.6308], ["O", 0.7785, 0.9843, 0.9096], ["O", 0.6448, 0.4981, 0.8148], ["Nb", 0.3574, 0.412, 0.7544], ["O", 0.7684, 0.3627, 0.7964], ["N", 0.5157, 0.581, 0.7693], ["Nb", 0.5096, 0.1732, 0.9352], ["O", 0.8372, 0.6456, 0.9615], ["O", 0.6433, 0.3314, 0.9618], ["Hf", 0.4815, 0.6439, 0.9312], ["O", 0.3452, 0.0173, 0.863], ["O", 0.2979, 0.6668, 0.6327], ["Nb", 0.9725, 0.0383, 0.8416], ["O", 0.4514, 0.3266, 0.7388], ["N", 0.4981, 0.9931, 0.9611], ["O", 0.1417, 0.8025, 0.6305], ["N", 0.8297, 0.6633, 0.6356], ["O", 0.7567, 0.0863, 0.7735], ["N", 0.0313, 0.8497, 0.9148], ["Nb", 0.1352, 0.6138, 0.6544], ["O", 0.9853, 0.9099, 0.688], ["O", 0.8186, 0.8744, 0.8559], ["N", 0.9407, 0.0394, 0.8039]]}, "definitions": "The barrier for holes is the channel's valence edge less the insulator's, and that for electrons is the insulator's conduction edge less the channel's. By our own rule, the glass's valence edge passes over one filled level for every 20 anions, which in oxides usually puts it 0.2 to 0.7 eV under the highest, and with nitrogen can put it further. Its conduction edge passes over up to as many empty levels that are spread over fewer than ten atoms.", "run_times": ["r²SCAN and HSE06 on the channel's crystal (4 atoms): 11 s on 16 vCPUs (Intel Xeon).", "melt, quench and vibrations of the glass with PET-MAD, 6 runs (99 atoms): 2,273 to 2,550 s each on 4 vCPUs (AMD EPYC).", "r²SCAN relaxation of the glass in the DFT code, 6 runs (99 atoms): 196 to 606 s each on 16 vCPUs (AMD EPYC, Intel Xeon).", "levels of the glass in the DFT code, once with HSE06 and twice with dielectric-dependent PBE0, 6 runs (99 atoms): 346 to 867 s each on 16 vCPUs (AMD EPYC, Intel Xeon).", "melt and quench of the insulator on the channel with PET-MAD, 10 runs (275 atoms): 604 to 2,128 s each on 16 vCPUs (AMD EPYC, Intel Xeon).", "r²SCAN relaxation of the stack in the DFT code, 10 runs (365 atoms): 422 to 1,528 s each on 16 vCPUs (AMD EPYC, Intel Xeon)."]}